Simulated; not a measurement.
{"title": "Diffusion of Rh through hexagonal NbN, by Nb vacancies", "series": ["Guests in hexagonal NbN, on the Nb site", "Rh in conducting nitrides, on a metal's site"], "method": "Plane-wave PAW DFT in our DFT code, in a neutral periodic cell of the ideal crystal, of fixed size, at 0 K, with no zero-point energy or spin–orbit coupling. The learned potential PET-OMat-S 1.0 proposed starting structures, and gives none of the values. r²SCAN relaxed them with quicker settings: a 2×2×2 k-mesh, a smearing of 0.2 eV, coarser grids, larger cores for a host's late metals, and plane waves that fade out around 390 eV. r²SCAN's energies are single points at those structures, on a 6×6×6 mesh (interpolated from a coarser one) with that cutoff at 510 eV and a search for lower electronic and magnetic states, and are extrapolated from a smearing of 0.1 eV to none. PBEsol, RPBE and optB86b-vdW gave single points on the coarse mesh, with spin only where r²SCAN has moments and with those structures stretched to each one's own lattice, and take r²SCAN's correction for the mesh.", "search": "The potential found 13 forms and tried 94 paths between them. r²SCAN then made 13 relaxations, screened the saddles that could matter by single points, and made 12 climbing-image elastic bands, from bent starts. No saddle's vibrations were calculated. The search allows one vacancy, within 5.2 Å of the guest, and at most one host atom on a wrong site, so it leaves out clusters of vacancies. This is diffusion through the perfect lattice, while in a real film grain boundaries are often much faster.", "definitions": "The migration barrier is the highest saddle of the lowest path found on which the guest can travel without end, over the defect's lowest form. The pair has to travel as a whole, so the vacancy must also get round the guest, or leave it and come back. A binding energy is positive where the two attract. The activation energies are the highest saddle over the lone guest on its site, with and without the cost of making the vacancy, and hold at low temperature while few guests are paired. But where a vacancy costs less than the binding energy, most guests on these sites are paired in equilibrium, so the one with equilibrium vacancies counts from the pair, and equals the migration barrier. Clusters aren't allowed for. A guest that prefers another sort of site has to pay that difference too. A removed host atom goes to a reservoir at either of two limits. Each is where the host meets that pure element (body-centred cubic Nb; N₂ gas) or, if that comes first, where the other element's vacancies cost nothing. Each method has its own limits, which are named as in r²SCAN. These are outer bounds, which ignore antisites, the host's other compounds and any that the guest would form. A relaxation volume is by how much the defect would swell the crystal at a fixed shape (which the bulk modulus also assumes), and directions are on the conventional cell's three axes.", "known_errors": "Against measurements, the main method's activation energies with equilibrium vacancies, taken at a pure element's chemical potential or midway between the two and not at these records' narrower limits, were 51% off on average (2.25 eV, and at worst 101% too high, for Mo in MoSi₂) for 10 cases in TiC, ZrC, NbC, NiAl, MoSi₂, TiSi₂, CoSi₂ and TiN, and 9 were too high. That misses our mark for the values. The other functionals erred alike. The cell's size and the search's limits explain a part. The rest, which wasn't tested, is probably that real samples are off stoichiometry, and diffuse by clusters of defects or along boundaries. So diffusion in a real film may be many decades faster. The barrier wasn't checked apart from the other terms. In tests, a final mesh 1.6 times as dense moved 9 barriers by 0.01 eV on average (0.4% of their size, and 0.03 eV at most), and 21 vacancies' formation energies by 0.03 eV on average (1.4% of their size, and 0.13 eV at most). Cells of twice the size moved 14 barriers by 0.09 eV on average (3.0% of their size, and 0.39 eV at most), and 12 vacancies' formation energies by 0.07 eV on average (2.3% of their size, and 0.29 eV at most). VASP in our DFT code's place moved 7 barriers by 0.01 eV on average (0.3% of their size, and 0.02 eV at most), and 4 vacancies' formation energies by 0.01 eV on average (0.3% of their size, and 0.02 eV at most). The search can miss a lower path or form. Of 53 routes that a test searched again, twice as hard and with other potentials, 4 ended with a saddle or a resting form over 0.1 eV lower, and 2 with one that much higher, by up to 23% of the barrier. Binding energies are less sure in proportion. The denser mesh moved 7 of them by 0.03 eV on average (9% of their size, and 0.06 eV at most), and the larger cells moved 10 by 0.04 eV (10%, and 0.14 eV at most).", "host": {"name": "hexagonal NbN", "structure": "WC type", "space_group": "P-6m2 (187)", "r²SCAN lattice constants, Å": [2.953, 2.953, 2.876], "r²SCAN bulk modulus, GPa": 332, "supercell": "128 sites, at least 11.5 Å from their images", "formation energy, eV per atom": {"r²SCAN": -1.33, "PBEsol": -1.33, "RPBE": -0.95, "optB86b-vdW": -1.34}, "r²SCAN mean Bader charges, e": {"Nb": 1.59, "N": -1.59}, "r²SCAN chemical potentials, in eV from the pure elements'": {"Nb-rich": {"Nb": 0.0, "N": -2.66}, "N-rich": {"Nb": -2.66, "N": 0.0}}}, "values": {"migration barrier, eV": {"r²SCAN": 2.78, "PBEsol": 3.11, "RPBE": 2.85, "optB86b-vdW": 2.99}, "vacancy's formation energy, eV": {"against pure Nb": {"r²SCAN": 3.69, "PBEsol": 3.69, "RPBE": 3.07, "optB86b-vdW": 3.71}, "Nb-rich": {"r²SCAN": 3.69, "PBEsol": 3.69, "RPBE": 3.07, "optB86b-vdW": 3.71}, "N-rich": {"r²SCAN": 1.03, "PBEsol": 1.03, "RPBE": 1.17, "optB86b-vdW": 1.04}}, "activation energy with equilibrium vacancies, eV": {"Nb-rich": {"r²SCAN": 5.55, "PBEsol": 5.88, "RPBE": 5.0, "optB86b-vdW": 5.83}, "N-rich": {"r²SCAN": 2.89, "PBEsol": 3.22, "RPBE": 3.09, "optB86b-vdW": 3.16}}, "binding energy of the lowest pair, eV": {"r²SCAN": 0.92, "PBEsol": 0.92, "RPBE": 0.92, "optB86b-vdW": 0.87}, "activation energy at a fixed concentration of vacancies, eV": {"r²SCAN": 1.86, "PBEsol": 2.2, "RPBE": 1.93, "optB86b-vdW": 2.11}, "r²SCAN binding energy of a pair 5.11 Å apart, partly with the quicker settings, eV": -0.13, "the path's highest hop that moves the guest": {"in which": "the guest moves 2.18 Å", "its top over the lowest pair, eV": {"r²SCAN": 2.73, "PBEsol": 2.86, "RPBE": 2.65, "optB86b-vdW": 2.75}}, "directions": "That barrier is for travel within the (0 0 1) plane or any equivalent. A vacancy that goes further than 5.2 Å from the guest wasn't tried, and might open more directions at that barrier.", "migration barrier in all three dimensions (an upper bound), eV": {"r²SCAN": 3.71, "PBEsol": 3.75, "RPBE": 3.52, "optB86b-vdW": 3.65}, "agreement": "r²SCAN, PBEsol, RPBE and optB86b-vdW put the migration barrier from 2.78 to 3.11 eV, a spread of 12% of r²SCAN's value."}, "rates": {"about": "Each is log₁₀ of a rate in s⁻¹, as ν exp(−E/kT) with that functional's energy. ν is 4 THz, the frequency in a sine-shaped well of the limiting hop's r²SCAN height, length and mass. That leaves out the entropy and the number of equivalent hops, which can add two or more decades, and an error of 0.1 eV is 0.75 decades at 400 °C.", "one pair's passages over the highest saddle": {"100 °C": {"r²SCAN": -24.9, "PBEsol": -29.5, "RPBE": -25.9, "optB86b-vdW": -27.7}, "400 °C": {"r²SCAN": -8.2, "PBEsol": -10.7, "RPBE": -8.7, "optB86b-vdW": -9.8}, "800 °C": {"r²SCAN": -0.4, "PBEsol": -2.0, "RPBE": -0.8, "optB86b-vdW": -1.4}}}, "the lowest form, in r²SCAN": {"form": "The guest lies off the sites, 1.44 Å from the nearest. Empty sites: Nb (1.4 Å from the guest), Nb (1.4 Å from the guest).", "guest's nearest atoms' distances, Å": {"N": [1.97, 1.97, 1.97]}, "guest's Bader charge, e": 0.35, "guest's Bader volume, Å³": 18.1, "guest's moment, μB": 0.0, "relaxation volume, Å³": -3.1, "atoms around the guest (x y z from it, Å)": "N -1.70 -0.99 0.00; N 0.00 1.97 0.00; N 1.71 -0.98 0.00; Nb -1.44 2.55 -1.45; Nb -2.93 -0.03 -1.45; Nb -1.44 2.55 1.45; Nb -2.93 -0.03 1.45; Nb 1.44 2.55 -1.45; Nb -1.49 -2.53 -1.45; Nb 2.93 -0.03 -1.45; Nb 1.49 -2.53 -1.45; Nb 1.44 2.55 1.45; Nb -1.49 -2.53 1.45; Nb 2.93 -0.03 1.45; Nb 1.49 -2.53 1.45; N -2.94 1.70 0.00; N 2.94 1.70 0.00; N 0.00 -3.40 0.00; N -1.57 -0.91 -2.94; N 0.00 1.81 -2.94; N 1.57 -0.91 -2.94; N 0.00 1.81 2.95"}, "the highest saddle, in r²SCAN": {"on a hop in which": "an atom of Nb moves 2.62 Å", "that atom's nearest atoms' distances, Å": {"N": [1.93, 1.93]}, "guest's nearest atoms' distances, Å": {"N": [2.17, 2.17, 2.17, 2.17, 2.66, 2.66], "Nb": [2.64, 2.64]}, "guest's Bader charge, e": 0.34, "guest's Bader volume, Å³": 14.3, "guest's moment, μB": 0.0, "relaxation volume, Å³": -1.6, "atoms around the guest (x y z from it, Å)": "N 0.35 1.57 1.45; N -1.19 -1.09 1.45; N 0.35 1.57 -1.45; N -1.19 -1.09 -1.45; Nb -2.63 -0.22 0.00; Nb -1.13 2.39 0.00; N 1.82 -1.05 1.62; N 1.82 -1.05 -1.62; Nb 0.35 -0.20 2.85; Nb 0.35 -0.20 -2.85; Nb 1.85 2.32 0.00; Nb -1.08 -2.76 0.00; Nb 2.74 -1.58 0.00; N -2.62 1.51 1.43; N -2.62 1.51 -1.43"}, "path": {"about": "Energies here are r²SCAN's with the quicker settings, over form A, which is the lowest with the final ones. These hops can be repeated without end, and each round advances the guest by 2.56 Å along [1 2 0] on average.", "forms": {"A": {"energy, eV": 0.0, "form": "The guest lies off the sites, 1.44 Å from the nearest. Empty sites: Nb (1.4 Å from the guest), Nb (1.4 Å from the guest)."}, "B": {"energy, eV": 0.53, "form": "The guest is on a site of Nb, 0.39 Å from its centre. Empty site: Nb (3.0 Å from the guest)."}, "C": {"energy, eV": 0.61, "form": "The guest is on a site of Nb, 0.43 Å from its centre. Empty site: Nb (2.6 Å from the guest)."}, "D": {"energy, eV": 0.69, "form": "The guest is on a site of Nb, 0.39 Å from its centre. Empty site: Nb (3.3 Å from the guest)."}}, "hops": [{"from": "B", "to": "B", "in which": "an atom of Nb moves 2.85 Å", "top, eV": 2.38}, {"from": "B", "to": "C", "in which": "the guest moves 0.69 Å", "top, eV": 0.77}, {"from": "C", "to": "C", "in which": "the guest moves 2.18 Å", "top, eV": 2.71}, {"from": "C", "to": "B", "in which": "the guest moves 0.69 Å", "top, eV": 0.77}, {"from": "B", "to": "D", "in which": "the guest moves 0.64 Å", "top, eV": 0.8}, {"from": "D", "to": "D", "in which": "an atom of Nb moves 2.62 Å", "top, eV": 2.78}, {"from": "D", "to": "B", "in which": "the guest moves 0.64 Å", "top, eV": 0.8}]}, "run_times": ["r²SCAN relaxation of the perfect supercell, in our DFT code (128 atoms): 78 s on 16 vCPUs (AMD EPYC).", "r²SCAN single points at the full cutoff, on the fine mesh with a search for lower electronic states, and on the coarse mesh, in our DFT code, 2 runs (127 to 128 atoms): 542 to 914 s each on 16 vCPUs (AMD EPYC).", "single points in PBEsol, RPBE, optB86b-vdW, in our DFT code, 2 runs (127 to 128 atoms): 111 to 141 s each on 8 vCPUs (AMD EPYC).", "relaxations of a reference crystal or molecule in each functional, in our DFT code, 8 runs (1 to 2 atoms): 7 to 19 s each on 8 vCPUs (AMD EPYC).", "a search for forms and paths with the learned potential PET-OMat-S 1.0, which only proposes structures (127 atoms): 1,742 s on 8 vCPUs (AMD EPYC).", "a stretch of the search for the lowest path, which is many r²SCAN relaxations and elastic bands, in our DFT code (127 atoms): 950 s on one H100.", "r²SCAN single points at the full cutoff, on the fine mesh with a search for lower electronic states, and on the coarse mesh, in our DFT code, 5 runs (127 to 128 atoms): 34 to 95 s each on one H100.", "single points in PBEsol, RPBE, optB86b-vdW, in our DFT code, 2 runs (127 to 128 atoms): 13 to 61 s each on one H100.", "a search for single sites' forms with the learned potential PET-OMat-S 1.0, which only proposes structures, 2 runs (127 to 128 atoms): 66 to 329 s each on 4 vCPUs (AMD EPYC, Intel Xeon).", "r²SCAN relaxations of one site, in our DFT code, 2 runs (127 to 128 atoms): 106 to 424 s each on 8 vCPUs (AMD EPYC, AMD EPYC 9755)."]}